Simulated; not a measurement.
{"title": "the dangling bond of (*Si)₂(*SiF)Si• taking F from CH₃F, on Si(100)-(2×1), with one F on each dimer atom", "sort": "a dangling bond's halogenation", "process": "chemical etching, by neutral molecules or atoms in a vacuum, with no ions, light or solvent", "equation": "(*Si)₂(*SiF)Si• + CH₃F(g) → (*Si)₂(*SiF)SiF + CH₃(g)", "notation": "A star marks an atom that is bound to the rest of the solid, a dot a dangling bond, and (g) one molecule or atom in the gas.", "surface": "Si(100)-(2×1), with one F on each dimer atom. On the reacting Si atom, F was taken off, which leaves a dangling bond.", "molecules": ["CH₃F, fluoromethane"], "series": [{"series": "A dangling bond takes a halogen from a molecule (the surface: Si(100)-(2×1), with one F on each dimer atom; the site: 1; the atom's end groups: none; the atom's bonds to the solid: 3)", "what_changes": "the etchant", "here": "CH₃F"}, {"series": "A dangling bond takes a halogen from a molecule (the etchant: CH₃F; the atom's end groups: none; the atom's bonds to the solid: 3)", "what_changes": "the surface and its site", "here": "Si(100)-(2×1), with one F on each dimer atom; site 1; (*Si)₂(*SiF)Si"}, {"series": "A dangling bond takes a halogen from a molecule (the etchant: CH₃X; the surface: Si(100)-(2×1), with one X on each dimer atom; the site: 1; the atom's end groups: none; the atom's bonds to the solid: 3)", "what_changes": "the halogen X", "here": "F"}], "method": {"slab": "The slab was cut from the bulk crystal, with 7 atomic layers and an H-capped back. The lowest 2 layers and their H are held. For this record DFT relaxed all but the 32 held atoms of the slab's 79 (Si₅₆H₁₆F₇), in a periodic cell of 10.87 by 10.87 Å at 90° (1.18 nm²) that is 27.5 Å high.", "dft": "Plane-wave PAW DFT, with a cutoff of 570 eV (around which the plane waves fade out), a 2×2 mesh of k-points shifted from Γ by 0.5 and 0.5 of a step, Gaussian smearing of 0.01 eV and a dipole correction. Each gas is one molecule in a box, at the same cutoff. Structures were converged on r²SCAN+rVV10's own forces, to 0.03 eV/Å unless a doubt says otherwise, by our optimiser, in which a learned potential only chooses the next point. Each energy is then a single point with a search for lower electronic states, magnetic ones included. The values in HSE06-D3(BJ), rev-vdW-DF2 and RPBE are such single points on r²SCAN+rVV10's structures, and not those methods' own minima or saddles. RPBE has no dispersion term, so can put a state that dispersion binds, as it does a large adsorbed molecule, far too high.", "search": "Paths were searched with the potential PET-MAD (PET-MAD-S 1.6, learned from r²SCAN without spin), with D3(BJ) added. From 1 choice of reacting atoms it relaxed 112 poses with the bonds half made, tried to climb from 16 of them to saddles, and drove the bonds from 10 other starts, and found 19 paths, repeats included. 3 of the lowest paths were then tried in DFT. The record gives one that runs downhill from the gas if there is one, and otherwise the lowest, preferring those without side reactions. Each saddle has a negative curvature in DFT, and was followed down on both sides. A lower path, or another reaction altogether, may exist. Any barrier between the gas and the path's start wasn't searched for in DFT. Beside those counts, a second search from 39 new starts, with another learned potential, offered DFT two further paths. The path that is given came from it. The lowest product was also sought by a second search, from new starts.", "clusters": "A value “on a cluster” is the slab's in HSE06-D3(BJ), plus the named method's less HSE06-D3(BJ)'s on CH12FSi4, which is cut from each structure around the reacting atoms, with H on its 9 cut bonds. A gas is its own cluster. Those runs are the DFT code's, all-electron and scalar-relativistic, with the functionals in x2c-TZVPPall with added diffuse functions, and with no counterpoise correction. CCSD(T) is on restricted Hartree–Fock orbitals, with a frozen core and frozen natural orbitals, in x2c-TZVPPall, and MP2 adds the step to x2c-QZVPPall with diffuse functions, without extrapolating. Whatever the cluster leaves out, such as most of a molecule's binding by dispersion, stays the hybrid's. As a test of the cut, the change from r²SCAN+rVV10 to HSE06-D3(BJ) in the reaction energy differs by 0.07 eV between cluster and slab, or 7% of that value.", "zero_point_terms": "They are harmonic, from the vibrations of 9 atoms at and around the reacting bonds, with all the others held.", "warnings": "The optimiser's points go through the program's interface for dynamics, which can warn of a trajectory's energy whenever the search jumps to an unrelated structure. A real change of electronic state at a given structure shows against its single point, and is then listed as a doubt."}, "known_errors": ["For five abstractions of H from silanes and germane by H or Br atoms in the gas, whose measured activation energies are 0.03 to 0.22 eV, r²SCAN+rVV10 and HSE06-D3(BJ) gave no barrier, and CCSD(T) on r²SCAN+rVV10's paths was 67% too low, so all missed our mark.", "In a random 44 steps with a whole barrier, a harder search from another seed moved that by a mean 0.04 eV (3%), and lowered no highest saddle by over 0.05 eV, but in two it found only a barrier 0.3 or 0.5 eV (5 or 48%) higher. Of eight with a partial or stray path, it lowered one by 1.05 eV (75% of those barriers' mean). Of 11 with no barrier, it gave a saddle in one. ", "Energies are electronic ones, extrapolated to no smearing, with no zero-point, thermal or entropy terms and no spin–orbit coupling. They hold for this slab and coverage, and the slab's size wasn't varied for this case."], "doubts": ["Semilocal DFT spreads an unpaired electron too widely, which usually lowers a radical's barriers, and can remove them.", "Some of these results are doubtful; see the notes after them."], "reacting_bonds": {"mechanism_searched": "The reacting Si atom takes F from the molecule, whose rest leaves as a radical. Its taking H instead wasn't searched, and may be easier.", "site_and_mechanism": "directly", "bonds_to_form": ["Si49–F84"], "bonds_to_break": ["F84–C80"]}, "outcome": "One saddle was found on the path.", "values": [{"quantity": "barrier", "definition": "The energy of the saddle less that of the path's start.", "eV": {"r²SCAN+rVV10": 0.67, "CCSD(T) on a cluster": null, "HSE06-D3(BJ)": 0.83, "rev-vdW-DF2": 0.5, "RPBE": 0.57, "ωB97M-V on a cluster": null}, "agreement": "The slab's 3 methods with dispersion span 0.33 eV, or 49% of r²SCAN+rVV10's value.", "zero_point_term_to_add_eV": {"r²SCAN+rVV10": -0.07}}, {"quantity": "saddle's energy from the gas", "definition": "The energy of the saddle less that of the reactants apart. It's negative where the saddle lies below the gas's level.", "eV": {"r²SCAN+rVV10": 0.21, "CCSD(T) on a cluster": null, "HSE06-D3(BJ)": 0.45, "rev-vdW-DF2": 0.1, "RPBE": 0.63, "ωB97M-V on a cluster": null}, "agreement": "The slab's 3 methods with dispersion agree on the sign, and span 0.35 eV, or 167% of r²SCAN+rVV10's value. RPBE, without dispersion, has the same sign as r²SCAN+rVV10.", "zero_point_term_to_add_eV": {"r²SCAN+rVV10": -0.03}}, {"quantity": "reverse barrier", "definition": "The energy of the saddle less that of the path's end.", "eV": {"r²SCAN+rVV10": 1.33, "CCSD(T) on a cluster": null, "HSE06-D3(BJ)": 1.31, "rev-vdW-DF2": 0.93, "RPBE": 1.01, "ωB97M-V on a cluster": null}, "agreement": "The slab's 3 methods with dispersion span 0.40 eV, or 30% of r²SCAN+rVV10's value.", "zero_point_term_to_add_eV": {"r²SCAN+rVV10": 0.07}}, {"quantity": "largest rise", "definition": "Each method's own largest rise from one state to a later one, between the reactants and the products, among the states that it calculated. In r²SCAN+rVV10 it's from the path's start to the saddle.", "eV": {"r²SCAN+rVV10": 0.67, "CCSD(T) on a cluster": null, "HSE06-D3(BJ)": 0.83, "rev-vdW-DF2": 0.5, "RPBE": 0.63, "ωB97M-V on a cluster": null}, "agreement": "The slab's 3 methods with dispersion span 0.33 eV, or 49% of r²SCAN+rVV10's value.", "zero_point_term_to_add_eV": {"r²SCAN+rVV10": -0.07}}, {"quantity": "adsorption energy", "definition": "The energy of the path's start less that of the reactants apart. It's negative where the gas binds, before it reacts. Only places near the reacting sites were searched.", "eV": {"r²SCAN+rVV10": -0.46, "CCSD(T) on a cluster": -0.38, "HSE06-D3(BJ)": -0.38, "rev-vdW-DF2": -0.4, "RPBE": 0.06, "ωB97M-V on a cluster": -0.39}, "agreement": "The slab's 3 methods with dispersion agree on the sign, and span 0.08 eV, or 17% of r²SCAN+rVV10's value. RPBE, without dispersion, has the opposite sign to r²SCAN+rVV10.", "zero_point_term_to_add_eV": {"r²SCAN+rVV10": 0.04}}, {"quantity": "reaction energy", "definition": "The energy of the products apart less that of the reactants apart. It's negative where the step releases energy. The surface after was relaxed from this path's end, and may not be in its lowest form.", "eV": {"r²SCAN+rVV10": -0.95, "CCSD(T) on a cluster": -0.88, "HSE06-D3(BJ)": -0.7, "rev-vdW-DF2": -0.68, "RPBE": -0.65, "ωB97M-V on a cluster": -0.85}, "agreement": "The slab's 3 methods with dispersion agree on the sign, and span 0.27 eV, or 28% of r²SCAN+rVV10's value. RPBE, without dispersion, has the same sign as r²SCAN+rVV10.", "zero_point_term_to_add_eV": {"r²SCAN+rVV10": -0.18}}, {"quantity": "reaction energy before anything leaves", "definition": "The energy of the path's end less that of the reactants apart.", "eV": {"r²SCAN+rVV10": -1.11, "CCSD(T) on a cluster": -1.02, "HSE06-D3(BJ)": -0.86, "rev-vdW-DF2": -0.82, "RPBE": -0.38, "ωB97M-V on a cluster": -1.0}, "agreement": "The slab's 3 methods with dispersion agree on the sign, and span 0.29 eV, or 26% of r²SCAN+rVV10's value. RPBE, without dispersion, has the same sign as r²SCAN+rVV10.", "zero_point_term_to_add_eV": {"r²SCAN+rVV10": -0.1}}, {"quantity": "desorption energy of what leaves", "definition": "The energy of the products apart less that of the path's end. It includes the surface's relaxation afterwards, and no barrier to it was searched for.", "eV": {"r²SCAN+rVV10": 0.17, "CCSD(T) on a cluster": 0.14, "HSE06-D3(BJ)": 0.16, "rev-vdW-DF2": 0.15, "RPBE": -0.27, "ωB97M-V on a cluster": 0.15}, "agreement": "The slab's 3 methods with dispersion agree on the sign, and span 0.02 eV, or 12% of r²SCAN+rVV10's value. RPBE, without dispersion, has the opposite sign to r²SCAN+rVV10.", "zero_point_term_to_add_eV": {"r²SCAN+rVV10": -0.08}}], "notes": ["Where two minima follow each other on the path, the saddle between them wasn't located. They can differ in conformation or in bonding.", "A separate search over sites and conformers found no product of this equation alone that lies more than 0.05 eV below this path's.", "CCSD(T) on a cluster gave no energy for the saddle. A closed shell or a doublet on the cluster can't stand for the slab's spin.", "ωB97M-V on a cluster gave no energy for the saddle. A closed shell or a doublet on the cluster can't stand for the slab's spin."], "states": {"about": "All of these are r²SCAN+rVV10's, unless a key names another method. An atom's number is its place in the cell, and a bonded neighbour is any atom within about 1.3 times the sum of the covalent radii, which at a saddle can be a mere contact. Energies count from the surface before the step, with any arriving gas far away. An imaginary wavenumber is from DFT's curvature along a direction that the optimiser's model gave, so its size is a lower limit. Stiff vibrations are the harmonic ones above 1300 cm⁻¹, of the atoms around the reacting bonds alone. Bader's charges are left out where their basins were doubtful, and on a slab with covalent bonds between like atoms, where their signs can mislead. Löwdin's are on another scale, and are too positive by the electrons that their orbitals miss, as their mean shows. Atoms' moments are Hirshfeld's. A slab's gap and edges are those of the whole thin slab at its k-points, surface states and underside included, so they aren't the material's own. Those points omit Γ, so they can overstate even the slab's gap, and serve only to compare states. Where a molecule has no bound empty level, its LUMO is a state of its box. The dipole is the whole cell's, and is positive where its positive end is on top.", "in_order": [{"state": "the surface before the step", "is": "a minimum", "bonded_neighbours_Å": {"Si49": "Si41 2.34, Si48 2.34, Si52 2.40"}, "loewdin_charges_e": {"Si49": 0.04, "mean of all atoms": 0.04}, "moments_muB": {"cell": 1.0, "Si49": 0.6}, "gap_eV": {"r²SCAN+rVV10": 1.1, "HSE06-D3(BJ)": 1.44}, "band_edges_from_the_vacuum_eV": {"r²SCAN+rVV10": {"highest_filled": -6.46, "lowest_empty": -5.36}, "HSE06-D3(BJ)": {"highest_filled": -6.73, "lowest_empty": -5.3}}, "dipole_e_Å": -0.89}, {"state": "the arriving gas", "is": "a molecule of CH₃F", "lengths_Å": {"F84–C80": 1.39}, "stiff_vibrations_per_cm": [1481, 1491, 1491, 3025, 3110, 3112], "bonded_neighbours_Å": {"C80": "H82 1.09, H83 1.09, H81 1.09, F84 1.39", "F84": "C80 1.39"}, "loewdin_charges_e": {"C80": -0.08, "F84": -0.31, "mean of all atoms": 0.05}, "homo_lumo_gap_eV": {"r²SCAN+rVV10": 8.36, "HSE06-D3(BJ)": 9.09}}, {"state": "the path's start", "is": "a minimum", "energy_eV": -0.46, "lengths_Å": {"Si49–F84": 3.5, "F84–C80": 1.41}, "stiff_vibrations_per_cm": [1475, 1482, 1485, 3056, 3149, 3172], "bonded_neighbours_Å": {"Si49": "Si41 2.34, Si48 2.34, Si52 2.39", "C80": "H82 1.09, H81 1.09, H83 1.09, F84 1.41", "F84": "C80 1.41"}, "loewdin_charges_e": {"Si49": 0.03, "C80": -0.1, "F84": -0.32, "mean of all atoms": 0.04}, "moments_muB": {"cell": 1.0, "Si49": 0.59}, "gap_eV": {"r²SCAN+rVV10": 1.1, "HSE06-D3(BJ)": 1.44}, "dipole_e_Å": -0.55}, {"state": "intermediate 1", "is": "a minimum", "energy_eV": 0.01, "lengths_Å": {"Si49–F84": 2.04, "F84–C80": 1.46}}, {"state": "the saddle", "is": "a saddle", "energy_eV": 0.21, "lengths_Å": {"Si49–F84": 1.77, "F84–C80": 1.73}, "angles_deg": {"C80–F84–Si49": 133}, "imaginary_wavenumber_per_cm": 999, "stiff_vibrations_per_cm": [1432, 1434, 3059, 3272, 3276], "bonded_neighbours_Å": {"Si49": "F84 1.77, Si48 2.32, Si41 2.32, Si52 2.38", "C80": "H83 1.08, H81 1.08, H82 1.08, F84 1.73", "F84": "C80 1.73, Si49 1.77"}, "loewdin_charges_e": {"Si49": 0.43, "C80": -0.17, "F84": -0.33, "mean of all atoms": 0.04}, "moments_muB": {"cell": 0.1, "C80": 0.15}, "gap_eV": {"r²SCAN+rVV10": 0.0, "HSE06-D3(BJ)": 0.0}, "dipole_e_Å": -0.33}, {"state": "the path's end", "is": "a minimum", "energy_eV": -1.11, "lengths_Å": {"Si49–F84": 1.61, "F84–C80": 3.24}, "stiff_vibrations_per_cm": [1393, 1413, 3128, 3307, 3310], "bonded_neighbours_Å": {"Si49": "F84 1.61, Si48 2.35, Si41 2.36, Si52 2.41", "C80": "H82 1.08, H81 1.08, H83 1.08", "F84": "Si49 1.61"}, "loewdin_charges_e": {"Si49": 0.68, "C80": -0.47, "F84": -0.46, "mean of all atoms": 0.04}, "moments_muB": {"cell": -1.0, "C80": -0.75}, "gap_eV": {"r²SCAN+rVV10": 1.42, "HSE06-D3(BJ)": 1.88}, "dipole_e_Å": -0.93}, {"state": "the surface after the step", "is": "a minimum", "lengths_Å": {"Si49–F84": 1.6}, "bonded_neighbours_Å": {"Si49": "F84 1.60, Si48 2.35, Si41 2.35, Si52 2.42", "F84": "Si49 1.60"}, "loewdin_charges_e": {"Si49": 0.69, "F84": -0.46, "mean of all atoms": 0.04}, "gap_eV": {"r²SCAN+rVV10": 1.42, "HSE06-D3(BJ)": 1.88}, "band_edges_from_the_vacuum_eV": {"r²SCAN+rVV10": {"highest_filled": -6.74, "lowest_empty": -5.32}, "HSE06-D3(BJ)": {"highest_filled": -7.12, "lowest_empty": -5.24}}, "dipole_e_Å": -1.01}, {"state": "the leaving gas", "is": "a molecule of CH₃", "stiff_vibrations_per_cm": [1402, 1403, 3117, 3294, 3295], "bonded_neighbours_Å": {"C80": "H83 1.08, H82 1.08, H81 1.08"}, "loewdin_charges_e": {"C80": -0.48, "mean of all atoms": 0.04}, "moments_muB": {"molecule": 1.0, "C80": 0.82}, "homo_lumo_gap_eV": {"r²SCAN+rVV10": 3.84, "HSE06-D3(BJ)": 4.4}}]}, "structures": {"about": "Positions in Å of the reacting groups and the atoms that hold them, with the vacuum along +z. The minima and saddles are r²SCAN+rVV10's. The slab is periodic in its plane, so two bonded atoms may be printed a cell apart.", "the path's start": "Si41 4.13 6.74 13.74; Si48 1.41 4.03 13.73; Si49 3.24 4.92 14.89; Si52 4.93 3.22 14.92; C80 2.74 8.19 17.46; H81 1.83 8.67 17.80; H82 3.63 8.74 17.77; H83 2.79 7.15 17.79; F84 2.73 8.17 16.05", "the saddle": "Si41 4.14 6.76 13.70; Si48 1.39 4.01 13.70; Si49 3.26 4.89 14.76; Si52 4.94 3.21 14.88; C80 2.64 6.75 17.31; H81 1.73 7.11 16.86; H82 3.56 7.25 17.07; H83 2.55 6.31 18.29; F84 2.85 5.26 16.45", "the path's end": "Si41 4.13 6.74 13.79; Si48 1.41 4.03 13.70; Si49 3.22 4.89 14.93; Si52 4.95 3.20 14.91; C80 2.85 8.36 17.02; H81 1.84 8.70 17.18; H82 3.66 9.07 17.04; H83 3.06 7.30 17.09; F84 2.82 5.16 16.46"}, "notes_on_the_results": {"doubts": ["Intermediate 1 lies 0.47 eV above the path's start. No path up to it was converged, so a higher saddle may lie there.", "Another proposed path, which might be lower, came to nothing in DFT. What was to leave only moved into another bond.", "In intermediate 1 and the saddle the total moment doesn't fit the number of electrons, since levels are partly filled over the k-points. That is no true spin state of one reacting site.", "The single point of the saddle has a force of 0.13 eV/Å, where the run that made its structure had 0.02."]}, "run_times": ["r²SCAN+rVV10 relaxation, with the learned potential PET-MAD choosing the steps, 9 runs (79 to 84 atoms): 60 to 371 s each on 16 vCPUs (AMD EPYC, Intel Xeon).", "r²SCAN+rVV10 single point, with a search for lower electronic states, 13 runs (79 to 84 atoms): 107 to 496 s each on 16 vCPUs (AMD EPYC, AMD EPYC 9755, Intel Xeon, Intel Xeon 6975P-C).", "search for the step's paths with the learned potential PET-MAD and D3(BJ) (84 atoms): 751 s on 16 vCPUs (AMD EPYC).", "starts for a second search with the learned potential PET-MAD and D3(BJ) (84 atoms): 147 s on 8 vCPUs (Intel Xeon).", "searches for saddles and their ends with a learned potential, and not DFT (84 atoms): 69 s on one shared H100.", "single points on a second search's paths with the learned potential PET-MAD and D3(BJ) (84 atoms): 56 s on 4 vCPUs (Intel Xeon).", "r²SCAN+rVV10 relaxation of a molecule in the DFT code, with the learned potential PET-MAD choosing the steps, 3 runs (4 to 5 atoms): 12 to 111 s each on 8 vCPUs (AMD EPYC, Intel Xeon).", "r²SCAN+rVV10 single point of a molecule in the DFT code, with a search for lower electronic states, 3 runs (4 to 5 atoms): 22 to 100 s each on 8 vCPUs (AMD EPYC, Intel Xeon).", "r²SCAN+rVV10 search for saddles and their ends in the DFT code, with the learned potential PET-MAD choosing the steps (84 atoms): 11,203 s on 16 vCPUs (AMD EPYC).", "search for the lowest product with the learned potential PET-MAD and D3(BJ) (84 atoms): 92 s on 16 vCPUs (AMD EPYC).", "first guesses at the step's saddles with the learned potential PET-MAD and D3(BJ) (84 atoms): 217 s on 16 vCPUs (AMD EPYC).", "relaxations with a learned potential, and not DFT (80 atoms): 5 s on one shared H100.", "checks of the proposed structures with the learned potential PET-MAD and D3(BJ) (84 atoms): 23 s on 8 vCPUs (AMD EPYC).", "rev-vdW-DF2 single point of a molecule in the DFT code, with a search for lower electronic states, 2 runs (4 to 5 atoms): 15 to 67 s each on 8 vCPUs (AMD EPYC, Intel Xeon).", "RPBE single point of a molecule in the DFT code, with a search for lower electronic states, 2 runs (4 to 5 atoms): 9 to 20 s each on 8 vCPUs (AMD EPYC, Intel Xeon).", "HSE06-D3(BJ) single point of a molecule in the DFT code, with a search for lower electronic states, 2 runs (4 to 5 atoms): 16 to 54 s each on 8 vCPUs (AMD EPYC, Intel Xeon).", "rev-vdW-DF2 single point, with a search for lower electronic states (79 atoms): 54 s on 16 vCPUs (AMD EPYC).", "RPBE single point, with a search for lower electronic states (79 atoms): 59 s on 16 vCPUs (AMD EPYC).", "HSE06-D3(BJ) single point, with a search for lower electronic states (79 atoms): 21 s on one H200.", "rev-vdW-DF2 single points on 4 structures in the DFT code, with a search for lower electronic states (84 atoms): 291 s on 16 vCPUs (AMD EPYC).", "RPBE single points on 4 structures in the DFT code, with a search for lower electronic states (84 atoms): 239 s on 16 vCPUs (AMD EPYC).", "HSE06-D3(BJ) single points on 4 structures in the DFT code, with a search for lower electronic states (84 atoms): 5,918 s on 16 vCPUs (Intel Xeon).", "r²SCAN+rVV10 force constants by finite differences in the DFT code, 5 runs (79 to 84 atoms): 270 to 7,599 s each on 16 vCPUs (AMD EPYC, AMD EPYC 9755, Intel Xeon).", "r²SCAN+rVV10 force constants by finite differences in the DFT code, 2 runs (4 to 5 atoms): 70 to 362 s each on 8 vCPUs (AMD EPYC, Intel Xeon).", "single points of a molecule or a capped cluster in HSE06-D3(BJ), ωB97M-V, r²SCAN+rVV10, in a triple-zeta basis, in the DFT code, 6 runs (4 to 18 atoms): 3 to 46 s each on 8 vCPUs (AMD EPYC, AMD EPYC 9755, Intel Xeon).", "CCSD(T) of a molecule or a capped cluster in a triple-zeta basis, with MP2 in a quadruple-zeta one, in the DFT code, 4 runs (4 to 14 atoms): 6 to 185 s each on 8 vCPUs (AMD EPYC, AMD EPYC 9755, Intel Xeon).", "CCSD(T) of a molecule or a capped cluster in a triple-zeta basis, with MP2 in a quadruple-zeta one, in the DFT code, 2 runs (18 atoms): 97 to 205 s each on 16 vCPUs (AMD EPYC, Intel Xeon)."]}